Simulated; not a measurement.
{"formula": "V4NiRu5", "space_group": "P4/mmm", "property": "magnetocrystalline anisotropy and orbital moments", "method": {"name": "r²SCAN with spin–orbit coupling, in the projected form, by second variation, summed by tetrahedra", "program": "dft", "known_error": "On 20 ferromagnetic metals in our tests, given their measured structures and orders, it had the measured easy direction for 16 and the anisotropy constant within a factor of two for 10, but another order can reverse its sign. r²SCAN has no unique form for spins that can tilt. On 60 random magnets with small cells, in the DFT code but with smearing, older PAW data and coarser k-meshes, the spin–orbit part in its multicollinear form, which we trust less, differed from the projected form's by a median of 21%, and had the other sign for 6. In the projected form, second variation came within 10% of self-consistent runs for 56 of the 58 of those that had both."}, "notes": ["The anisotropy is for 0 K, and includes the dipolar energy. We haven't tested the orbital moments against measurements.", "The remaining notes are on the crystal's structure and ground state.", "r²SCAN can give a metal moments that are too large, or that the real one lacks, and can choose the wrong order."], "structure": {"cell": {"a": 3.013, "c": 14.481}, "sites": [["V", "2g", 0, 0, 0.1849], ["V", "2g", 0, 0, 0.3955], ["Ni", "1a", 0, 0, 0], ["Ru", "1d", 0.5, 0.5, 0.5], ["Ru", "2h", 0.5, 0.5, 0.0972], ["Ru", "2h", 0.5, 0.5, 0.2958]], "relaxed_in": "r²SCAN", "starting_structure": "a calculated one from the Alexandria database"}, "values": {"anisotropy_constant_MJ_per_m3": 0.29, "anisotropy_energy_meV_per_magnetic_atom": 0.079, "easy_axis": "c", "direction_is_clear_of_the_k_point_error": true, "spin_magnetisation_T": 0.05, "orbital_moments_μB": {"spins along c": {"V1": -0.004, "Ni": 0.067, "Ru1": 0.01, "Ru2": 0.009, "Ru3": 0.01}, "spins along a": {"V1": -0.002, "Ni": 0.047, "Ru1": 0.009, "Ru2": 0.011, "Ru3": 0.01}}}, "ground_state": {"method": "r²SCAN", "program": "dft", "energy_above_hull_meV_per_atom": 45, "magnetic_order": "ferrimagnetic"}, "notes_on_the_results": {"notes": ["In the calculated order, spins are parallel out to 5.23 Å, and opposed in all of the Ni–V2 pairs at 5.73 Å and in none of the Ni–Ni pairs at 6.03 Å. That leaves out the V atoms with smaller moments. An element's sites are numbered as they come in the structure. The real crystal's pattern can be another.", "Spin–orbit coupling is added to the collinear state by second variation. In r²SCAN the spin moments within atomic spheres are V1 0.33, V2 0.63, Ni −0.54, Ru1 −0.09, Ru2 −0.29, Ru3 −0.16 μB. The magnetic atoms are taken to be those of V2 and Ni.", "The easy axis is c. Spins at right angles to it, along a, cost 0.079 meV per magnetic atom more, so K = 0.289 MJ/m³, to within about 0.041 from the k-points and how they are summed.", "In meV per magnetic atom, the energy along a less that along c is made of +0.089 from spin–orbit coupling in second variation with smearing, −0.005 from removing the smearing and −0.005 from the dipolar fields between the atoms (without a sample's shape). Half the change in each element's spin–orbit energy is V −0.010, Ni +0.102, Ru +0.000. That splits what two elements cause together equally between them, and would add up to the first part if second order were exact.", "Orbital moments are means over a site's atoms, projected on orthogonalised (Löwdin) atomic orbitals, in second variation, and positive where parallel to the atom's spin.", "The anisotropy field 2|K|/M would be 13.7 T and the hardness 11.35, but no field, magnetic hardness or energy product is given as a value where μ₀M is under 0.2 T.", "The dipolar part is summed over the spin density of the run without spin–orbit coupling. It leaves out each atom's field on itself, taking an atom to be all the points that lie nearest to it.", "In its projected form, r²SCAN sees the spin density only along the direction that is being tested, so a tilt of the spins away from that direction has no exchange field.", "The finest k-mesh has 2,304 points. The directions' energies are summed on it by tetrahedra, which have no smearing but converge more slowly with the k-mesh. The density, the spin and orbital moments and the elements' shares have a Gaussian smearing of 0.1 eV. The PAW data and the cutoff, of 528 eV, are the defaults of the DFT code."]}, "run_times": {"this_property": ["r²SCAN single point (10 atoms, 288 k-points, spin-polarised): 40 s on 4 vCPUs (Intel Xeon).", "NumPy and SciPy, dipolar sum over the spin density: 7 s on 4 vCPUs (Intel Xeon).", "r²SCAN single point with force-theorem magnetic anisotropy, continued from the converged state (10 atoms, 288 k-points, 2,304-point k-mesh for the non-self-consistent bands, spin-polarised): 6.2 min on 4 vCPUs (Intel Xeon).", "Together these used 28 vCPU-minutes."]}}